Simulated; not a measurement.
{"formula": "CsAuI3", "space_group": "I4/mmm", "property": "relaxed structure and formation energy", "method": {"name": "r²SCAN+rVV10", "program": "our DFT code", "known_error": "On compounds with a large volume per atom in our tests, it missed measured formation enthalpies by 0.06 eV per atom and volumes by 1.7% on average. Its competing phases and elements may have used one too. Put on one zero, their energies agreed within 0.13 meV per atom in nine of ten, but about one magnetic run in fifty ended in another state."}, "notes": ["A learned potential took the relaxation's first steps, and DFT finished it. No distortion of lower symmetry was looked for, except any that an order of spins or orbitals brings, so the crystal may be unstable against one.", "The values with spin–orbit coupling rest on a further run, with no atom moved. All the others leave it out. In our tests on six compounds, our DFT code and VASP differed by 0.01 eV per atom on average in the coupling's effect on the formation energy.", "The hull is built from a list of measured and predicted phases of these elements, in the same method. Most of those were relaxed by a learned potential and then loosely by DFT, which in a few left the potential's cell as it was.", "In our tests the cohesive energies of 22 transition metals missed by 0.4 eV per atom on average, and a compound carries its elements' errors in proportion.", "A label such as Au1 counts that element's sites, in the structure's order.", "The formation energy is relative to bcc Cs, fcc Au and solid I₂."], "caution": "Some of these results are doubtful; see the notes after them.", "structure": {"cell": {"a": 8.216, "c": 11.992}, "sites": [["Cs", "4d", 0, 0.5, 0.25], ["Au", "2a", 0, 0, 0], ["Au", "2b", 0, 0, 0.5], ["I", "4e", 0, 0, 0.2183], ["I", "8h", 0.2689, 0.2689, 0]], "relaxed_in": "r²SCAN+rVV10", "before_relaxation": {"source": "a measured one from the Crystallography Open Database", "space_group": "I4/mmm", "cell": {"a": 8.284, "c": 12.092}, "sites": [["Cs", "4d", 0, 0.5, 0.25], ["Au", "2a", 0, 0, 0], ["Au", "2b", 0, 0, 0.5], ["I", "4e", 0, 0, 0.2139], ["I", "8h", 0.2742, 0.2742, 0]]}}, "values": {"formation_energy_eV_per_atom": -0.82, "energy_above_hull_meV_per_atom": 0, "cohesive_energy_eV_per_atom": 2.61, "band_gap_eV": 0.54, "gap_is_direct": false, "least_direct_gap_eV": 0.56, "density_g_per_cm3": 5.83, "volume_Å3_per_atom": 40.48, "magnetic_order": "none", "formation_energy_with_spin_orbit_eV_per_atom": -0.804, "band_gap_with_spin_orbit_eV": 0.49, "least_direct_gap_with_spin_orbit_eV": 0.52, "dimensions_of_bonding": 3, "is_polar": false, "nearest_neighbours_Å": {"Au–I": 2.62, "Cs–I": 4.13}, "neighbours": {"Cs": "12 I (4 at 4.13 and 8 at 4.18 Å) [CsI₁₂ cuboctahedron]", "Au1": "6 I (2 at 2.62 and 4 at 3.13 Å, the nearest two 180° apart)", "Au2": "6 I (4 at 2.68 and 2 at 3.38 Å) [AuI₄ square]", "I1": "2 Au at 2.62 and 3.38 Å (180° apart) and 4 Cs at 4.13 Å", "I2": "2 Au at 2.68 and 3.13 Å (180° apart) and 4 Cs at 4.18 Å"}, "lowest_mixture_of_other_formulas": [{"formula": "CsAuI4", "space_group": "C2/c", "share_of_atoms": 0.8, "formation_energy_eV_per_atom": -0.664, "structure_is_by_analogy": true}, {"formula": "CsI", "space_group": "Pm-3m", "share_of_atoms": 0.133, "formation_energy_eV_per_atom": -1.802, "structure_is_from": "the Materials Project"}, {"formula": "Au", "share_of_atoms": 0.067}], "energy_above_that_mixture_meV_per_atom": -48}, "measured": ["Measured at 297 K: a = 8.284 Å and c = 12.092 Å (Matsushita et al., Acta Crystallographica C, 1997; COD 2006239). The relaxed volume is 2.5% smaller. In the measured cell, the relaxed fractional coordinates put every atom within 0.07 Å of its measured place.", "Measured: band gap 1.06 eV (powder, optical absorption edge).", "Measured: band gap 1.31 eV (mixed-valence double perovskite, direct).", "Measured: band gap 1.31 eV.", "Measured: optical gap 1.31 eV (distorted perovskite, optical reflectivity).", "Measured: volume 41.49 Å³/atom (297 K, diffraction)."], "notes_on_the_results": {"notes": ["With a gap as narrow as this crystal's, r²SCAN+rVV10 can put the wrong valley lowest, as it does in Ge.", "Through its 6 I, each Au shares corners with 6 Au (Au–I–Au 180°). That count leaves out Cs.", "Only estimates put some other structures of this formula higher, so one may still be lower. They rest partly on a stored DFT result in our DFT code's r²SCAN, shifted by a fit to the scale of our DFT code's r²SCAN+rVV10, and partly on a structure that a learned potential relaxed, and DFT didn't. The nearest are in space groups C2/m and P2_1/c, and are estimated to lie about 5 and 20 meV per atom higher.", "The relaxed crystal is itself among the listed phases, one from the Materials Project, and the Materials Project or the COD lists a sample in its space group.", "No moments survive from a start with parallel spins.", "The band gap is indirect, from a point near k = (0.41, 0, 0.03) to a point near k = (0.49, 0, 0.01). At their nearest, the two edges' k-points lie 0.06 Å⁻¹ apart. The least direct gap lies at a point near k = (0.45, 0, 0). Here k is in the reciprocal axes of the conventional cell.", "Spin–orbit coupling changes the gap by at most a third, and on average narrows the direct gaps by under a third of the least one, so the bands are taken not to be inverted by it.", "In our tests on compounds of Rh, Ir, Pd, Pt or Au with oxygen or a halogen, so narrow a gap in r²SCAN+rVV10 was typically 45 to 65% narrower than HSE06's, which may itself be too wide."]}, "run_times": {"relaxation_and_ground_state": ["Our DFT code, r²SCAN+rVV10 single point, 3 runs (10 atoms): from 8 s (3×3×3 k-mesh) to 19 s (3×3×3 k-mesh, spin-polarised) on 4 vCPUs (Intel Xeon), summing to 43 s.", "Our DFT code, r²SCAN+rVV10 relaxation, 3 runs (10 atoms): from 14 s (3×3×3 k-mesh, 7 steps) to 43 s (5×5×5 k-mesh, 2 steps) on 4 vCPUs, summing to 79 s.", "Our DFT code, r²SCAN+rVV10 single point with band energies, 2 runs (10 atoms, 75 k-points): 12 s (bands at 22 k-points) and 17 s (bands at 60 k-points) on 4 vCPUs (AMD EPYC 9R45).", "Our DFT code, r²SCAN+rVV10 single point with band energies, 2 runs (10 atoms, 75 k-points): 9 s (bands at 23 k-points) and 26 s (bands at 33 k-points) on 16 vCPUs.", "Our DFT code, r²SCAN+rVV10+SOC single point with band energies (10 atoms, 3×3×3 k-mesh, bands at 10 k-points): 38 s on 4 vCPUs (Intel Xeon Platinum 8375C).", "Our DFT code, r²SCAN+rVV10+SOC single point with band energies (10 atoms, 3×3×3 k-mesh, with a search for the band edges over many further k-points): 15 s on 16 vCPUs (Intel Xeon).", "Together these used 26 vCPU-minutes."]}}